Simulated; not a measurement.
{"formula": "Ti2CuSb3", "space_group": "P-4m2", "property": "Bader charges", "method": {"name": "r²SCAN, with Bader's analysis of the density", "program": "our DFT code", "known_error": "In our tests on over 100 crystals, our DFT code's and VASP's mean charges of an element differed by 0.01 e in the median, and by about 0.3 e at most, in perchlorates, where our DFT code's match a calculation with all the electrons."}, "notes": ["Sites are numbered by element in the order of the structure's list, and are given only where an element's atoms differ by 0.05 e or more.", "A Bader charge is not an oxidation state: in a salt it's usually smaller, and in an alloy it also counts how the atoms share the space.", "Our own script averages the atoms' charges, and gives any maximum of the density on a bond between two like atoms of a non-metal or metalloid to those atoms.", "Electrons between the atoms, as in an electride, count as an atom's unless the density has a maximum there.", "The values leave out spin–orbit coupling."], "caution": "The crystal's structure or ground state is in some doubt; see the notes after the results.", "structure": {"cell": {"a": 3.782, "c": 8.285}, "sites": [["Ti", "2g", 0, 0.5, 0.2631], ["Cu", "1a", 0, 0, 0], ["Sb", "1b", 0.5, 0.5, 0], ["Sb", "2g", 0, 0.5, 0.6249]], "relaxed_in": "r²SCAN", "starting_structure": "a calculated one from the Materials Project"}, "values": {"mean_charges_e": {"Ti": 1.29, "Cu": -0.28, "Sb": -0.77}, "charges_of_unlike_sites_e": {"Sb1": -0.62, "Sb2": -0.84}, "mean_basin_volumes_Å3": {"Ti": 11.4, "Cu": 15.4, "Sb": 26.7}}, "ground_state": {"method": "r²SCAN", "program": "our DFT code", "energy_above_hull_meV_per_atom": 71, "magnetic_order": "ferromagnetic", "kind_of_order_is_decided_in_this_method": false}, "notes_on_the_results": {"notes": ["The remaining notes are on the crystal's structure and ground state.", "The magnetic order is undecided, since the lowest states are too close to rank with confidence. DFT often gives a metal weak moments that the real one lacks, so this one's may not be real."]}, "run_times": {"this_property": ["Our DFT code, r²SCAN single point with Bader charges (6 atoms, 784 k-points, spin-polarised): 6 s on one H100 GPU."]}}